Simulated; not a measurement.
{"formula": "C2H6BaN8O4", "space_group": "C2/c", "property": "band gap under pressure", "method": {"name": "r²SCAN+rVV10, from cells of slightly less and more volume with the shape and atoms relaxed, at 0 K", "program": "dft", "known_error": "In our tests of r²SCAN on nine mostly stiff crystals without moments, the gap's dE/d ln V was on average 1.0 eV from the measured one and its dE/dP 7 meV per GPa, though a soft crystal's error per GPa can be many times that."}, "notes": ["The remaining notes are on the crystal's structure and ground state.", "The gap in r²SCAN+rVV10 is typically 20 to 30% too narrow, by our tests."], "structure": {"cell": {"a": 15.451, "b": 6.156, "c": 9.143, "beta": 107.06}, "sites": [["Ba", "4e", 0, 0.1416, 0.25], ["C", "8f", 0.1931, 0.4619, 0.8533], ["O", "8f", 0.0101, 0.2451, 0.5673], ["O", "8f", 0.1077, 0.4836, 0.8116], ["N", "8f", 0.1644, 0.0228, 0.0072], ["N", "8f", 0.1678, 0.0971, 0.1413], ["N", "8f", 0.2461, 0.387, 0.7707], ["N", "8f", 0.25, 0.4878, 0.4921], ["H", "8f", 0.044, 0.3188, 0.9234], ["H", "8f", 0.0578, 0.3279, 0.6411], ["H", "8f", 0.2377, 0.4333, 0.5944]], "relaxed_in": "r²SCAN+rVV10", "starting_structure": "a measured one from the Crystallography Open Database"}, "values": {"gap_slope_with_pressure_meV_per_GPa": -40.4, "gap_slope_with_log_volume_eV": 1.46, "least_direct_gap_slope_with_log_volume_eV": 1.57, "hydrostatic_bulk_modulus_GPa": 36.1}, "ground_state": {"method": "r²SCAN+rVV10", "program": "dft", "energy_above_hull_meV_per_atom": 204, "band_gap_eV": 4.07, "magnetic_order": "none"}, "notes_on_the_results": {"notes": ["With 2% less and more volume (steps of 0.02 in ln V), and the shape and atoms relaxed, the pressure changes by +0.76 and −0.68 GPa, which is a bulk modulus of 36.1 GPa. Each 1% of volume changes a by 0.17%, b by 0.62% and c by 0.23%, and the angles too.", "The r²SCAN+rVV10 gap changes by −29 meV when squeezed and by +29 meV when stretched, so dE/d ln V is 1.46 eV and dE/dP is −40.4 meV per GPa.", "The least direct gap changes by −32 meV when squeezed and by +31 meV when stretched, so its dE/d ln V is 1.57 eV and its dE/dP is −43.7 meV per GPa."]}, "run_times": {"this_property": ["r²SCAN+rVV10 relaxation in a fixed cell, 7 runs (42 atoms, 96 k-points): from 25 s (4 steps) to 54 s (8 steps) on 16 vCPUs (AMD EPYC), summing to 4.6 min.", "r²SCAN+rVV10 single point with band energies, 3 runs (42 atoms, 30 k-points, bands at 42 k-points): 11 to 14 s each on 16 vCPUs (AMD EPYC), summing to 36 s.", "Together these used 83 vCPU-minutes."]}}